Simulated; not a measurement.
{"formula": "La4IrPtSe2", "space_group": "P2/m", "property": "plasma frequency and Fermi velocity", "method": {"name": "r²SCAN+rVV10", "program": "The DFT code and BoltzTraP2 26.3.1", "known_error": "In our tests on 28 metals, its plasma frequencies missed the measured ones by 13% in the median and were mostly too high, most of all in the magnets Fe and FeSn, at 1.7 and 2.6 times the measured."}, "notes": ["BoltzTraP2 interpolated the bands from 708 irreducible k-points. The sums over the Fermi surface are at 300 K, without spin–orbit coupling. The plasma frequency is Drude's, unscreened. All electrons are taken to have one mean free path λ, which isn't calculated. Correlations that make electrons heavier are left out."], "structure": {"cell": {"a": 7.24, "b": 4.175, "c": 7.736, "beta": 107.86}, "sites": [["La", "2m", 0.2499, 0, 0.7721], ["La", "2n", 0.2375, 0.5, 0.227], ["Ir", "1a", 0, 0, 0], ["Pt", "1e", 0.5, 0.5, 0], ["Se", "1f", 0, 0.5, 0.5], ["Se", "1g", 0.5, 0, 0.5]], "relaxed_in": "r²SCAN+rVV10", "starting_structure": "a calculated one from the Alexandria database"}, "values": {"plasma_frequency_eV": 2.96, "rms_fermi_velocity_1e5_m_per_s": 3.53, "resistivity_times_mean_free_path_1e-16_ohm_m2": 22.4, "lowest_plasma_frequency_eV": 2.57, "highest_plasma_frequency_eV": 3.29, "resistivity_times_mean_free_path_along_best_axis_1e-16_ohm_m2": 19.3, "resistivity_times_mean_free_path_along_worst_axis_1e-16_ohm_m2": 26.6}, "ground_state": {"method": "r²SCAN+rVV10", "program": "dft", "energy_above_hull_meV_per_atom": 43, "magnetic_order": "none"}, "notes_on_the_results": {"notes": ["The plasma frequency is 3.29 eV along b, 2.99 at 4° from a and 2.57 at 4° from the normal to the ab plane, with a root mean square of 2.96. On their own k-mesh, these sums have 0.75 states per eV and atom at the Fermi level.", "The resistivity times λ is 19.3 × 10⁻¹⁶ Ω m² along b, 22.4 normal to the bc plane and 26.6 along c, with a harmonic mean of 22.4."]}, "run_times": {"this_property": ["r²SCAN+rVV10 single point with band energies, 5 runs (8 atoms, 200 k-points): from 14 s (bands at 100 k-points) to 28 s (bands at 708 k-points) on 16 vCPUs (AMD EPYC), summing to 1.7 min.", "BoltzTraP2, band interpolation and Boltzmann transport, 3 runs (8 atoms, 4 bands): from 3 s (100 irreducible k-points) to 4 s (708 irreducible k-points) on 4 vCPUs (AMD EPYC), summing to 10 s.", "Together these used 27 vCPU-minutes."]}}